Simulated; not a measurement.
{"formula": "Ni2SnSe3", "space_group": "R-3m", "property": "relaxed structure and formation energy", "method": {"name": "r²SCAN+rVV10", "program": "dft", "known_error": "On layered crystals in our tests, it missed measured formation enthalpies by 0.08 eV per atom and volumes by 1.9% on average. Its competing phases and elements may have used any of our builds. Put on one zero, their energies agreed within 0.13 meV per atom in nine of ten, but about one magnetic run in fifty ended in another state."}, "notes": ["A learned potential took the relaxation's first steps, and DFT finished it. No distortion of lower symmetry was looked for, except any that an order of spins or orbitals brings, so the crystal may be unstable against one.", "The values with spin–orbit coupling rest on a further run, with no atom moved. All the others leave it out.", "The hull is built from a list of measured and predicted phases of these elements, in the same method. Most of those were relaxed by a learned potential and then loosely by DFT, which in a few left the potential's cell as it was.", "In our tests the cohesive energies of 22 transition metals missed by 0.4 eV per atom on average, and a compound carries its elements' errors in proportion.", "The states at the Fermi level are averaged over about 0.1 eV.", "A label such as Ni1 counts that element's sites, in the structure's order.", "The formation energy is relative to ferromagnetic fcc Ni, grey Sn and trigonal Se."], "structure": {"cell": {"a": 6.91, "c": 16.753}, "sites": [["Ni", "3a", 0, 0, 0], ["Ni", "9e", 0.5, 0, 0], ["Sn", "6c", 0, 0, 0.2244], ["Se", "18h", 0.1659, 0.8341, 0.5914]], "relaxed_in": "r²SCAN+rVV10", "before_relaxation": {"source": "a calculated one from the Alexandria database", "space_group": "R-3m", "cell": {"a": 7.012, "c": 17.037}, "sites": [["Ni", "3a", 0, 0, 0], ["Ni", "9e", 0.5, 0, 0], ["Sn", "6c", 0, 0, 0.2241], ["Se", "18h", 0.1666, 0.8334, 0.593]]}}, "values": {"formation_energy_eV_per_atom": -0.306, "energy_above_hull_meV_per_atom": 94, "cohesive_energy_eV_per_atom": 3.87, "band_gap_eV": 0.0, "states_at_fermi_level_per_eV_per_atom": 0.42, "unenhanced_sommerfeld_coefficient_mJ_per_K2_per_mol_of_atoms": 0.99, "density_g_per_cm3": 6.8, "volume_Å3_per_atom": 19.24, "magnetic_order": "none", "formation_energy_with_spin_orbit_eV_per_atom": -0.302, "band_gap_with_spin_orbit_eV": 0.0, "states_at_fermi_level_with_spin_orbit_per_eV_per_atom": 0.42, "dimensions_of_bonding": 2, "is_polar": false, "nearest_neighbours_Å": {"Ni–Se": 2.36, "Ni–Sn": 2.7}, "neighbours": {"Ni1": "6 Se at 2.37 Å [NiSe₆ octahedron, angles 86 to 94°]", "Ni2": "4 Se at 2.36 Å and 2 Sn at 2.70 Å", "Sn": "3 Ni at 2.70 Å and 3 Se at 3.20 Å [6 more Se at 3.50 Å]", "Se": "3 Ni (2 at 2.36 and 1 at 2.37 Å) and 1 Sn at 3.20 Å"}, "shortest_distances_of_other_pairs_Å": {"Ni–Ni": 3.45}, "lowest_mixture_of_other_formulas": [{"formula": "NiSe", "space_group": "P6_3/mmc", "share_of_atoms": 0.667, "formation_energy_eV_per_atom": -0.36, "structure_is_from": "the Materials Project"}, {"formula": "SnSe", "space_group": "Pnma", "share_of_atoms": 0.333, "formation_energy_eV_per_atom": -0.478, "structure_is_from": "the Materials Project"}], "energy_above_that_mixture_meV_per_atom": 94}, "notes_on_the_results": {"notes": ["Through its 6 Se, Ni1 shares faces with 2 Sn, and edges with 6 Ni. Through its 4 Se, Ni2 shares edges with 2 Ni, and corners with 4 Ni (Ni–Se–Ni 94°) and 4 Sn. Through its 3 Se, Sn shares a face with 1 Ni, and corners with 6 Ni.", "The strongest bonds, judged by their lengths, form layers, and the shortest contact between those is Sn–Se at 3.20 Å. The longer bonds between the layers would make it count as three-dimensional if all were about 0.1 Å shorter, so calling it layered says little about how firmly the layers hold.", "Another structure of this formula, one from Alexandria in space group P-3m1, lies 61 meV per atom below the crystal. That structure has a formation energy of −0.367 eV per atom and 19.0 Å³ per atom, and is listed with 12 atoms in its primitive cell. On its own mesh of k-points, that structure's gap is zero in r²SCAN+rVV10 (a full calculation may find another magnetic order, and a gap that differs by about 1 eV).", "No lower state came from starting with parallel or opposed spins."]}, "run_times": {"relaxation_and_ground_state": ["The learned potential PET-OMat, first guess at the structure, which DFT may not use (12 atoms): 9 s on 4 vCPUs (AMD EPYC).", "r²SCAN+rVV10 single point, 7 runs (12 atoms): from 6 s (5×5×5 k-mesh, light settings) to 11 s (5×5×5 k-mesh, spin-polarised, light settings) on 4 vCPUs (AMD EPYC), summing to 61 s.", "r²SCAN+rVV10 single point, 4 runs (spin-polarised, light settings): from 7 s (12 atoms, 5×5×5 k-mesh) to 15 s (24 atoms, 98 k-points) on 16 vCPUs, summing to 39 s.", "r²SCAN+rVV10 relaxation, 2 runs (12 atoms): 8 s (7×7×7 k-mesh, 4 steps) and 17 s (196 k-points, 5 steps) on 16 vCPUs.", "r²SCAN+rVV10 single point with band energies (12 atoms, 6×6×6 k-mesh, bands at 111 k-points): 9 s on 16 vCPUs (AMD EPYC).", "r²SCAN+rVV10 single point with density of states (12 atoms, 108 k-points, 864-point k-mesh for the density of states): 15 s on 16 vCPUs (Intel Xeon).", "r²SCAN+rVV10+SOC single point with density of states (12 atoms, 108 k-points, 864-point k-mesh for the density of states): 19 s on 16 vCPUs (AMD EPYC).", "Together these used 33 vCPU-minutes."]}}